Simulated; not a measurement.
{"series": "Ions by the loss of NMe3 from MCl(NMe3), in the gas", "what_changes": "the central atom, M", "about": "These values are gathered from the members' own records, and the series may have further members that aren't given here. A pair of members is compared in the methods that have both. The methods disagree on it if two put it in opposite orders, each by more than any stated margin, and it's otherwise too close to tell if one is within that margin. Signs are counted likewise. A percentage is null where the mean size is within the margin. Agreement between methods doesn't show that they're right.", "quantities": [{"quantity": "the threshold at 0 K of dissociative ionisation, in eV", "methods_and_checks": ["A threshold is the least energy that an electron has to bring for the parts at rest, with no barrier or resonance calculated, and a negative one means that the step gives out energy. Single points in PySCF, in a triple-zeta basis with diffuse functions (quadruple zeta for CCSD(T)), on ωB97X-D3(BJ) structures, with a shared spin–orbit shift and, unless the value is vertical, zero-point energy. A member may never have been made. Each ion has the lowest form that any start reached. Other isomers weren't searched for, and may lie lower. The check that follows covers only the members that are marked as within it. On 16 measured thresholds of dissociative ionisation (of halomethanes, three hydrides and three carbonyls), ωB97M-V is off by a mean of 0.25 eV (2.1%), which passes the limit of 3% that was set beforehand, as do its trends."], "members": [{"member": "e⁻ + CuCl(NMe3) → CuCl⁺ + NMe3 + 2 e⁻", "note": "ωB97M-V is 0.47 eV from CCSD(T) for this value, so the main value is unsure.", "ωB97M-V": 11.87, "PBE0-D3(BJ)": 11.8, "r²SCAN-D4": 11.92, "B2GP-PLYP-D3(BJ)": 12.15, "CCSD(T)": 12.34}, {"member": "e⁻ + BCl(NMe3) → BCl⁺ + NMe3 + 2 e⁻", "ωB97M-V": 10.44, "PBE0-D3(BJ)": 10.33, "r²SCAN-D4": 10.18, "B2GP-PLYP-D3(BJ)": 10.29, "CCSD(T)": 10.54}, {"member": "e⁻ + AlCl(NMe3) → AlCl⁺ + NMe3 + 2 e⁻", "ωB97M-V": 9.88, "PBE0-D3(BJ)": 9.79, "r²SCAN-D4": 9.64, "B2GP-PLYP-D3(BJ)": 9.77, "CCSD(T)": 9.9}, {"member": "e⁻ + GaCl(NMe3) → GaCl⁺ + NMe3 + 2 e⁻", "ωB97M-V": 10.48, "PBE0-D3(BJ)": 10.41, "r²SCAN-D4": 10.44, "B2GP-PLYP-D3(BJ)": 10.48, "CCSD(T)": 10.54}], "agreement": {"margin": 0.05, "all methods": {"on_each_member's_sign": {"agree": 4, "disagree": 0}, "on_each_pair's_order": {"agree": 5, "disagree": 0, "too_close_to_tell": 1}}, "PBE0-D3(BJ) against ωB97M-V": {"on_each_member's_sign": {"agree": 4, "disagree": 0}, "on_each_pair's_order": {"agree": 5, "disagree": 0, "too_close_to_tell": 1}, "mean_difference": -0.085, "mean_absolute_difference_as_percent_of_the_mean_size": 0.8, "mean_absolute_difference_in_changes_between_members_as_percent_of_their_mean_size": 2.3}, "r²SCAN-D4 against ωB97M-V": {"on_each_member's_sign": {"agree": 4, "disagree": 0}, "on_each_pair's_order": {"agree": 5, "disagree": 0, "too_close_to_tell": 1}, "mean_difference": -0.123, "mean_absolute_difference_as_percent_of_the_mean_size": 1.4, "mean_absolute_difference_in_changes_between_members_as_percent_of_their_mean_size": 18.8}, "B2GP-PLYP-D3(BJ) against ωB97M-V": {"on_each_member's_sign": {"agree": 4, "disagree": 0}, "on_each_pair's_order": {"agree": 5, "disagree": 0, "too_close_to_tell": 1}, "mean_difference": 0.005, "mean_absolute_difference_as_percent_of_the_mean_size": 1.3, "mean_absolute_difference_in_changes_between_members_as_percent_of_their_mean_size": 23.3}, "CCSD(T) against ωB97M-V": {"on_each_member's_sign": {"agree": 4, "disagree": 0}, "on_each_pair's_order": {"agree": 5, "disagree": 0, "too_close_to_tell": 1}, "mean_difference": 0.162, "mean_absolute_difference_as_percent_of_the_mean_size": 1.5, "mean_absolute_difference_in_changes_between_members_as_percent_of_their_mean_size": 23.1}}}, {"quantity": "the threshold at 0 K of dissociative attachment, with the electron on what remains, in eV", "methods_and_checks": ["A threshold is the least energy that an electron has to bring for the parts at rest, with no barrier or resonance calculated, and a negative one means that the step gives out energy. Single points in PySCF, in a triple-zeta basis with diffuse functions (quadruple zeta for CCSD(T)), on ωB97X-D3(BJ) structures, with a shared spin–orbit shift and, unless the value is vertical, zero-point energy. A member may never have been made. Each ion has the lowest form that any start reached. Other isomers weren't searched for, and may lie lower. Thresholds of attachment aren't checked against measurements."], "members": [{"member": "e⁻ + CuCl(NMe3) → CuCl⁻ + NMe3", "ωB97M-V": 0.54, "PBE0-D3(BJ)": 0.46, "r²SCAN-D4": 0.53, "B2GP-PLYP-D3(BJ)": 0.7, "CCSD(T)": 0.87}, {"member": "e⁻ + BCl(NMe3) → BCl⁻ + NMe3", "ωB97M-V": 0.64, "PBE0-D3(BJ)": 0.51, "r²SCAN-D4": 0.43, "B2GP-PLYP-D3(BJ)": 0.62, "CCSD(T)": 0.67}, {"member": "e⁻ + AlCl(NMe3) → AlCl⁻ + NMe3", "ωB97M-V": 0.58, "PBE0-D3(BJ)": 0.39, "r²SCAN-D4": 0.34, "B2GP-PLYP-D3(BJ)": 0.55, "CCSD(T)": 0.51}, {"member": "e⁻ + GaCl(NMe3) → GaCl⁻ + NMe3", "ωB97M-V": 0.4, "PBE0-D3(BJ)": 0.32, "r²SCAN-D4": 0.28, "B2GP-PLYP-D3(BJ)": 0.47, "CCSD(T)": 0.41}], "agreement": {"margin": 0.05, "all methods": {"on_each_member's_sign": {"agree": 4, "disagree": 0}, "on_each_pair's_order": {"agree": 4, "disagree": 1, "too_close_to_tell": 1}}, "PBE0-D3(BJ) against ωB97M-V": {"on_each_member's_sign": {"agree": 4, "disagree": 0}, "on_each_pair's_order": {"agree": 4, "disagree": 0, "too_close_to_tell": 2}, "mean_difference": -0.12, "mean_absolute_difference_as_percent_of_the_mean_size": 22.2, "mean_absolute_difference_in_changes_between_members_as_percent_of_their_mean_size": 50.0}, "r²SCAN-D4 against ωB97M-V": {"on_each_member's_sign": {"agree": 4, "disagree": 0}, "on_each_pair's_order": {"agree": 4, "disagree": 1, "too_close_to_tell": 1}, "mean_difference": -0.145, "mean_absolute_difference_as_percent_of_the_mean_size": 26.9, "mean_absolute_difference_in_changes_between_members_as_percent_of_their_mean_size": 102.6}, "B2GP-PLYP-D3(BJ) against ωB97M-V": {"on_each_member's_sign": {"agree": 4, "disagree": 0}, "on_each_pair's_order": {"agree": 4, "disagree": 1, "too_close_to_tell": 1}, "mean_difference": 0.045, "mean_absolute_difference_as_percent_of_the_mean_size": 13.0, "mean_absolute_difference_in_changes_between_members_as_percent_of_their_mean_size": 86.8}, "CCSD(T) against ωB97M-V": {"on_each_member's_sign": {"agree": 4, "disagree": 0}, "on_each_pair's_order": {"agree": 4, "disagree": 1, "too_close_to_tell": 1}, "mean_difference": 0.075, "mean_absolute_difference_as_percent_of_the_mean_size": 20.4, "mean_absolute_difference_in_changes_between_members_as_percent_of_their_mean_size": 160.5}}}]}